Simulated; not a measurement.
{"formula": "Y5MgZn4", "space_group": "P4/mmm", "property": "surface energy and work function", "of": {"face": "(1 0 1)", "termination": "YZn, with YZn at 0.67 Å and YMg at 1.38 Å beneath it as cut"}, "method": {"name": "r²SCAN on a slab", "program": "dft", "known_error": "In our r²SCAN tests, work functions were 0.2 eV too low on average and up to 0.7 (37 faces of 16 crystals), and five elements' mean surface energies within 21% of measurement; compounds' are untested."}, "notes": ["The surface stress is rough: in our test on one face of a metal, it went from 0.8 to 1.9 N/m with the mesh and the thickness.", "The cut breaks 23.8 Y–Zn (3.05 to 3.11 Å), 7.4 Y–Y (3.58 Å), 5.9 Y–Mg (3.34 Å) and 1.5 Mg–Mg (3.58 Å) bonds per nm², for the two new faces together.", "The slab is bare and stoichiometric. A learned potential (PET-OMat) chose its cut and starting positions, from which r²SCAN relaxed it, with its middle held. A reconstruction may have been missed, and no other thickness was tried."], "values": {"surface_energy_J_per_m2": 1.34, "work_function_eV": 3.54, "tensile_surface_stress_averaged_over_directions_N_per_m": 0.8, "outer_atoms_move_out_from_slab_middle_A": {"Y": -0.13, "Zn": -0.11}}, "structure": {"cell": {"a": 3.579, "c": 18.472}, "sites": [["Y", "1a", 0, 0, 0], ["Y", "2g", 0, 0, 0.1917], ["Y", "2g", 0, 0, 0.3818], ["Mg", "1d", 0.5, 0.5, 0.5], ["Zn", "2h", 0.5, 0.5, 0.0961], ["Zn", "2h", 0.5, 0.5, 0.2897]], "relaxed_in": "r²SCAN", "starting_structure": "a calculated one from the Alexandria database", "slab": {"atoms": 30, "thickness_A": 10.5, "surface_cell": {"a": 3.58, "b": 18.82, "gamma": 90.0}}}, "ground_state": {"method": "r²SCAN", "program": "dft", "energy_above_hull_meV_per_atom": 0, "magnetic_order": "none"}, "run_times": {"this_property": ["The learned potential PET-OMat, first guess at the structure, which DFT may not use (10 atoms): 9 s on 4 vCPUs (AMD EPYC).", "The learned potential PET-OMat, screening and relaxations of candidate slabs, 3 runs (at most 112 atoms): from 20 s (1 face) to 3.9 min (15 faces) on 16 vCPUs (AMD EPYC), summing to 5.3 min.", "r²SCAN relaxation in a fixed cell, 4 runs (cell with vacuum): from 7 s (10 atoms, 121 k-points, 4 steps) to 2.3 min (30 atoms, 22 k-points, 5 steps) on 16 vCPUs, summing to 5.3 min.", "r²SCAN single point (10 atoms, 256 k-points, cell with vacuum): 50 s on 4 vCPUs (Intel Xeon).", "r²SCAN single point, 6 runs: from 17 s (10 atoms, 1,024 k-points) to 81 s (30 atoms, 48 k-points, cell with vacuum) on 16 vCPUs, summing to 3.8 min.", "Together these used 3.9 vCPU-hours.", "These runs were for 4 cuts of its faces together."]}}